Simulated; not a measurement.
{"formula": "Zr3GaN", "space_group": "Cmcm", "property": "surface energy and work function", "of": {"face": "(0 0 1)", "terminations": ["Zr, with N at 0.42 Å beneath it as cut", "ZrGa, with Zr at 1.80 Å beneath it as cut"]}, "method": {"name": "r²SCAN on a slab", "program": "dft", "known_error": "In our r²SCAN tests, work functions were 0.2 eV too low on average and up to 0.7 (37 faces of 16 crystals), and five elements' mean surface energies within 21% of measurement; compounds' are untested."}, "notes": ["The surface stress is rough: in our test on one face of a metal, it went from 0.8 to 1.9 N/m with the mesh and the thickness.", "The cut breaks 25.8 Zr–Zr (3.20 to 3.59 Å), 15.5 Zr–Ga (2.86 to 2.96 Å) and 5.2 Zr–N (2.29 Å) bonds per nm², for the two new faces together.", "The slab's two sides differ, so its energy and stress are their means, and any pair of numbers is in the order of the terminations.", "The slab is bare and stoichiometric. A learned potential (PET-OMat) chose its cut and starting positions, from which r²SCAN relaxed it, with its middle held. A reconstruction may have been missed, and no other thickness was tried."], "values": {"mean_surface_energy_J_per_m2": 2.07, "work_function_eV": [3.44, 3.89], "mean_tensile_surface_stress_averaged_over_directions_N_per_m": 3.0, "outer_atoms_move_out_from_slab_middle_A": [{"Zr": -0.09}, {"Zr": -0.11, "Ga": 0.06}]}, "structure": {"cell": {"a": 3.399, "b": 11.408, "c": 8.849}, "sites": [["Zr", "4c", 0, 0.0509, 0.25], ["Zr", "8f", 0, 0.3729, 0.0471], ["Ga", "4c", 0, 0.7472, 0.25], ["N", "4a", 0, 0, 0]], "relaxed_in": "r²SCAN", "starting_structure": "a calculated one, made by putting other elements into a structure from the Materials Project or the Crystallography Open Database and relaxing it with the learned potential PET-OMat", "slab": {"atoms": 20, "thickness_A": 17.7, "surface_cell": {"a": 3.4, "b": 5.95, "gamma": 73.4}}}, "ground_state": {"method": "r²SCAN", "program": "dft", "energy_above_hull_meV_per_atom": 0, "magnetic_order": "none"}, "run_times": {"this_property": ["The learned potential PET-OMat, first guess at the structure, which DFT may not use (10 atoms): 11 s on 4 vCPUs (AMD EPYC).", "The learned potential PET-OMat, screening and relaxations of candidate slabs, 3 runs (at most 112 atoms): from 32 s (1 face) to 3.6 min (14 faces) on 16 vCPUs (AMD EPYC), summing to 5.0 min.", "r²SCAN relaxation in a fixed cell, 2 runs (cell with vacuum, 5 steps): 55 s (50 atoms, 25 k-points) and 56 s (20 atoms, 121 k-points) on 16 vCPUs (AMD EPYC).", "r²SCAN relaxation in a fixed cell (30 atoms, 55 k-points, cell with vacuum, 5 steps): 74 s on 4 vCPUs (AMD EPYC 9R45).", "r²SCAN single point, 5 runs: from 18 s (10 atoms, 2,048 k-points) to 61 s (50 atoms, 56 k-points, cell with vacuum) on 16 vCPUs (AMD EPYC), summing to 3.3 min.", "r²SCAN single point (10 atoms, 1,456 k-points): 84 s on 4 vCPUs (Intel Xeon Platinum 8488C).", "r²SCAN relaxation in a fixed cell (60 atoms, 33 k-points, cell with vacuum, 6 steps): 2.1 min on 16 vCPUs (Intel Xeon).", "r²SCAN single point, 2 runs: 56 s (60 atoms, 64 k-points, cell with vacuum) and 86 s (20 atoms, 768 k-points) on 16 vCPUs.", "Together these used 4.1 vCPU-hours.", "These runs were for 4 cuts of its faces together."]}}